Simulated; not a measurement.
{"formula": "MgZnSe2", "space_group": "R3m", "property": "point defect", "of": {"defect": "Al on Zn's site"}, "method": {"name": "HSE06 supercell at one k-point, with the atoms held where r²SCAN+rVV10 left them after a search in PBEsol, and corrected for its size", "program": "VASP 6.6.1, with our DFT code for the band gap and the permittivities, and pydefect 0.10.1 for the correction"}, "notes": ["Charges from +1 to −1 were calculated, in a supercell of 48 atoms whose images lie 10.8 Å apart. There, at one mean-value k-point, away from Γ, VASP relaxed twelve defect structures with PBEsol, and then, with r²SCAN+rVV10, the best at each charge that the defect held. A relaxation stops, often at its first step in the second functional, once it is predicted to gain under 4 meV more in the first or 8 meV in the second, and that gain is counted. One that runs out of steps may have up to 50 meV left. The size correction (after Kumagai and Oba) uses a static permittivity of 7.7 to 8.2 by axis.", "Only the nearest neighbours are listed, so longer bonds may be left out.", "The remaining notes are on the crystal's structure and ground state.", "The gap in r²SCAN+rVV10 is typically 20 to 30% too narrow, by our tests."], "caution": "Some of these results are doubtful; see the notes after them.", "structure": {"cell": {"a": 4.084, "c": 20.106}, "sites": [["Mg", "3a", 0, 0, 0], ["Zn", "3a", 0, 0, 0.5001], ["Se", "3a", 0, 0, 0.1279], ["Se", "3a", 0, 0, 0.6216]], "relaxed_in": "r²SCAN+rVV10", "starting_structure": "a calculated one from the Alexandria database"}, "values": {"host_band_gap_eV": 2.77, "stable_charges": [1, 0], "transition_levels": [{"charges": "+1/0", "above_valence_band_eV": 2.73, "below_conduction_band_eV": 0.04, "kind": "shallow donor"}]}, "ground_state": {"method": "r²SCAN+rVV10", "program": "our DFT code", "energy_above_hull_meV_per_atom": 32, "magnetic_order": "none"}, "notes_on_the_results": {"notes": ["VASP then ran HSE06 on two of the defect's structures and on the perfect cell, with the atoms held. Those are the states that were stable in r²SCAN or might become so, and the hybrid hasn't tested any other charge. The valence-band top is the perfect cell's highest level, moved by r²SCAN's step from its k-point to the true top, and the gap of 2.8 eV is HSE06's by our DFT code.", "As the Fermi level rises through the gap, the defect's charge goes from +1 to 0. (+1/0) is shallow: no deeper state of its electron was found, and a hydrogen-like model with a calculated band mass of 0.17 free-electron masses binds it by roughly 0.035 eV. No negative state was found to be stable in the gap.", "Counting from the valence-band top, the study from r²SCAN+rVV10's energies, in the same gap, has (+1/0) shallow, about 0.035 eV from the conduction-band bottom by a hydrogen-like model.", "At a charge of +1, it has 4 Se at 2.39 to 2.43 Å, where Zn had 4 Se at 2.44 to 2.48 Å.", "In HSE06 some of the charge is in a band at a charge of 0, so that state is left out.", "These further numbers aren't settled. A state at a charge of 0 isn't counted, since some of the charge is in a band. If it is counted, then by HSE06's own states, at +1 and 0, (+1/0) lies 0.54 eV inside the conduction band. The energy of so spread an electron depends on the cell. At its one k-point, the perfect crystal's lowest empty level lies 0.98 eV above the conduction-band bottom, and the electron gains up to 0.11 eV by exchange with itself.", "A shallow level's depth isn't the hybrid's own, since the model takes its mass and permittivity from the study in r²SCAN. HSE06 often makes so wide a gap too narrow, by a few tenths of an eV or, in the widest, by over 2 eV, so levels may lie further from one edge or both than is given, and one just inside the true gap may be missed.", "The remaining notes are on the crystal's structure and ground state.", "Another structure of this formula, one from Alexandria in space group Pna2_1, lies 8 meV per atom below the crystal."], "on_the_method": {"known_error": "Twenty donors' levels were 0.13 eV from measured ones on average, but the eight deeper than 0.1 eV were 0.3 off and the worst 1.2."}}, "run_times": {"this_property": ["Our DFT code, r²SCAN single point, 2 runs (4 atoms): 5 s (108 k-points) and 8 s (500 k-points) on 4 vCPUs (AMD EPYC).", "Our DFT code, r²SCAN single point with band energies, 2 runs (4 atoms, 108 k-points): 4 s (bands at 3 k-points) and 6 s (bands at 68 k-points) on 4 vCPUs (AMD EPYC).", "Our DFT code, HSE06 single point (4 atoms, 108 k-points): 12 s on 16 vCPUs (AMD EPYC).", "Our DFT code, r²SCAN single point with band energies (4 atoms, 196 k-points, bands at 4 k-points): 4 s on 4 vCPUs (AMD EPYC).", "Our DFT code, r²SCAN DFPT Γ-point phonons, permittivity and Born charges with their ground state (4 atoms, 196 k-points, further k-points of its own for the field's response): 30 s on 4 vCPUs (AMD EPYC).", "pydefect, finite-size charge corrections, 12 runs: 2 to 3 s each on 4 vCPUs (AMD EPYC), summing to 28 s.", "Its runs, timed or not, include those on the perfect crystal, and the semilocal search for the defect's structures."]}}